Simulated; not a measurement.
{"formula": "Sr4CoRe2O12", "space_group": "R-3m", "property": "orbital make-up of the electronic states", "method": {"name": "r²SCAN+U (U = 2.3 eV on Co), with Löwdin's projections of the states", "program": "our DFT code", "known_error": "In our tests on eleven compounds of Cr to Ni, VASP's U, which acts on other orbitals than our DFT code's, gave the d states 1 to 9 points more of the valence edge, in one made the lowest empty state another band's, and moved the d states' centre up by up to 0.4 eV and the anion's p down by up to 0.6 in the five where those were compared, while another choice of orbitals often changes a share by 10 to 60% of itself."}, "notes": ["Our DFT code projects the states on free atoms' orbitals, made orthogonal by Löwdin's method, and our own script averages over energy, so counts and shares are approximate.", "A shell's centre is the mean energy of the middle 80% of its filled states, over all its element's atoms, and its marks are the means around their 10% and 90% points. Its count includes its share of the bonds, so a formally empty shell has one too.", "What a shell has below the lowest energy that is counted, as in the 2s bands of N, O and F, is left out, so its count can be short.", "Energies are from the valence-band top, and states are counted down to −12 eV. A shell may have gaps between its marks, so its centre is a mean and needn't be a level. Weight in a distant band can pull a mark far out, and the centre too.", "The U lowers the filled states of the shell that it acts on and raises the empty ones, so these figures depend on its size.", "The shares of the highest filled and the lowest empty state are means over any states that are degenerate with them. Those within 0.3 eV can differ, since a flatter band nearby can outweigh that state.", "The rest of the states lies in shells that aren't named, such as most elements' outer s, or in no orbital, as between the atoms. Most metals' empty p shells aren't projected on, so their neighbours' counts and shares take in part of that weight.", "The empty d shell of Sr is projected on for the shares, and not for the counts.", "The d shell of Sr is wide enough to take in part of the neighbours' states, so its weight in the filled states can be too high.", "These states are calculated without spin–orbit coupling, which would split Re 5d.", "The remaining notes are on the crystal's structure and ground state.", "In our tests on oxides, the gap in r²SCAN with a U missed measured ones by 0.5 eV on average, and was about as often too wide as too narrow.", "r²SCAN+U can choose the wrong magnetic order, or give one to a crystal that really has none."], "caution": "The crystal's structure or ground state is in some doubt; see the notes after the results.", "structure": {"cell": {"a": 5.54, "c": 26.85}, "sites": [["Sr", "6c", 0, 0, 0.1326], ["Sr", "6c", 0, 0, 0.2918], ["Co", "3a", 0, 0, 0], ["Re", "6c", 0, 0, 0.4209], ["O", "18h", 0.1584, 0.8416, 0.623], ["O", "18h", 0.1623, 0.8377, 0.4564]], "relaxed_in": "r²SCAN+U (U = 2.3 eV on Co)", "starting_structure": "a calculated one from the Open Quantum Materials Database"}, "values": {"filled_shells": {"Co 3d": {"electrons_per_atom": 7.1, "centre_eV": -2.67, "lower_mark_eV": -5.6, "upper_mark_eV": -0.2}, "Re 5d": {"electrons_per_atom": 3.8, "centre_eV": -5.97, "lower_mark_eV": -6.6, "upper_mark_eV": -4.6}, "O 2p": {"electrons_per_atom": 5.0, "centre_eV": -3.21, "lower_mark_eV": -6.2, "upper_mark_eV": -1.2}}, "shares_within_0.3_eV_of_the_valence_band_top_percent": {"Co 3d": 64, "O 2p": 32, "Re 5d": 2, "Sr 4d": 1, "the rest": 1}, "shares_within_0.3_eV_of_the_conduction_band_bottom_percent": {"Re 5d": 54, "O 2p": 32, "Sr 4d": 7, "Co 3d": 3, "the rest": 5}, "shares_of_the_highest_filled_state_percent": {"Co 3d": 64, "O 2p": 33, "Sr 4d": 1, "Re 5d": 1, "the rest": 1}, "shares_of_the_lowest_empty_state_percent": {"Re 5d": 51, "O 2p": 31, "Co 3d": 9, "Sr 4d": 5, "the rest": 4}}, "ground_state": {"method": "r²SCAN+U", "program": "our DFT code", "energy_above_hull_meV_per_atom": 0, "magnetic_order": "antiferromagnetic"}, "notes_on_the_results": {"notes": ["The remaining notes are on the crystal's structure and ground state.", "The electrons with a U may settle in several states, and this is the lowest that a search found in this cell."]}, "run_times": {"this_property": ["Our DFT code, r²SCAN+U single point with density of states, 2 runs (38 atoms, 75 k-points, 726-point k-mesh for the density of states, spin-polarised): 5.2 to 6.0 min each on 16 vCPUs (AMD EPYC).", "Of these, the runs added for the analysis of the shells (methods run: r²SCAN+U) used 83 vCPU-minutes.", "Of these, the runs added for the analysis of the band edges (methods run: r²SCAN+U) used 96 vCPU-minutes.", "A calculation may also rest on runs that weren't added for it."]}}